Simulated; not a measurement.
{"formula": "Cd4BeSe5", "space_group": "I-4", "property": "point defect", "of": {"defect": "Se on Cd's site"}, "method": {"name": "HSE06 supercell at one k-point, with the atoms held where r²SCAN+rVV10 left them after a search in PBEsol, and corrected for its size", "program": "VASP 6.6.1, with our DFT code for the band gap and the permittivities, and pydefect 0.10.1 for the correction"}, "notes": ["Charges from +4 to −2 were calculated, in a supercell of 50 atoms whose images lie 11.0 Å apart. There, at one mean-value k-point, away from Γ, VASP relaxed 27 defect structures with PBEsol, and then, with r²SCAN+rVV10, the best at each charge that the defect held. A relaxation stops, often at its first step in the second functional, once it is predicted to gain under 4 meV more in the first or 8 meV in the second, and that gain is counted. One that runs out of steps may have up to 50 meV left. The size correction (after Kumagai and Oba) uses a static permittivity of 9.7 to 9.8 by axis.", "Only the nearest neighbours are listed, so longer bonds may be left out.", "The remaining notes are on the crystal's structure and ground state.", "The gap in r²SCAN+rVV10 is typically 20 to 30% too narrow, by our tests."], "caution": "Some of these results are doubtful; see the notes after them.", "values": {"host_band_gap_eV": 1.97, "stable_charges": [2, 1, 0, -2], "transition_levels": [{"charges": "+2/+1", "above_valence_band_eV": 0.15, "below_conduction_band_eV": 1.82}, {"charges": "+1/0", "above_valence_band_eV": 0.43, "below_conduction_band_eV": 1.54}, {"charges": "0/-2", "above_valence_band_eV": 1.71, "below_conduction_band_eV": 0.26}]}, "structure": {"cell": {"a": 9.291, "c": 5.929}, "sites": [["Cd", "8g", 0.1036, 0.2903, 0.4995], ["Be", "2a", 0, 0, 0], ["Se", "2c", 0, 0.5, 0.25], ["Se", "8g", 0.085, 0.8198, 0.7844]], "relaxed_in": "r²SCAN+rVV10", "starting_structure": "a calculated one, made by putting other elements into a structure from the Materials Project or the Crystallography Open Database and relaxing it with the learned potential PET-OMat"}, "ground_state": {"method": "r²SCAN+rVV10", "program": "our DFT code", "energy_above_hull_meV_per_atom": 15, "magnetic_order": "none"}, "notes_on_the_results": {"notes": ["VASP then ran HSE06 on five of the defect's structures and on the perfect cell, with the atoms held. Those are the states that were stable in r²SCAN or might become so, and the hybrid hasn't tested any other charge. The valence-band top is the perfect cell's highest level, moved by r²SCAN's step from its k-point to the true top, and the gap of 2.0 eV is HSE06's by our DFT code.", "As the Fermi level rises through the gap, the defect's charge goes from +2 to +1, then 0, then −2. (+2/+1) lies 0.15 eV above the valence-band top and 1.82 eV below the conduction-band bottom. (+1/0) lies 0.43 eV above the valence-band top and 1.54 eV below the conduction-band bottom. (0/−2) lies 1.71 eV above the valence-band top and 0.26 eV below the conduction-band bottom. It takes more than one electron at once (negative U), and there the charge −1 lies 0.12 eV higher.", "Counting from the valence-band top, the study from r²SCAN+rVV10's energies, in the same gap, has (+2/+1) at 0.16 eV; (+1/0) at 0.47 eV; (0/−2) at 1.61 eV.", "At a charge of +2, it has 4 Se at 2.48 to 2.72 Å, where Cd had 4 Se at 2.64 Å. At a charge of +1, with one unpaired electron and 76% of the atoms' spin on two Se, it has 3 Se at 2.51 to 2.68 Å, where Cd had 4 Se at 2.64 Å (of which 1 Se is now 3.14 Å away), and lies 0.5 Å off the site. At a charge of 0, it has 3 Se at 2.51 to 2.67 Å, where Cd had 4 Se at 2.64 Å (of which 1 Se is now 3.46 Å away), and lies 0.9 Å off the site. At a charge of −2, it has 1 Se at 2.43 Å and 2 Cd at 2.64 to 2.85 Å, where Cd had 4 Se at 2.64 Å (of which 3 Se are now 3.13 to 3.58 Å away), and lies 1.7 Å off the site, and one Se atom has moved 1.2 Å away from the defect's site.", "That near the valence-band top, and at so high a charge, (+2/+1) may not lie in the gap at all, given the error of the correction for the cell's size. That near the conduction-band bottom, and at so high a charge, (0/−2) may not lie in the gap at all, given the error of the correction for the cell's size."], "on_the_method": {"known_error": "This sort of defect wasn't checked systematically, but donors' levels deeper than 0.1 eV were 0.3 eV from measured ones on average, and anion vacancies' 0.5 eV."}}, "run_times": {"this_property": ["Our DFT code, r²SCAN single point, 2 runs (10 atoms): 8 s (32 k-points) and 23 s (160 k-points) on 4 vCPUs (AMD EPYC).", "Our DFT code, r²SCAN single point with band energies, 2 runs (10 atoms, 32 k-points): 9 s (bands at 3 k-points) and 19 s (bands at 42 k-points) on 4 vCPUs (AMD EPYC).", "Our DFT code, HSE06 single point (10 atoms, 45 k-points): 55 s on 16 vCPUs (AMD EPYC).", "Our DFT code, r²SCAN single point with band energies (10 atoms, 5×5×5 k-mesh, bands at 4 k-points): 18 s on 4 vCPUs (AMD EPYC).", "Our DFT code, r²SCAN DFPT Γ-point phonons, permittivity and Born charges with their ground state (10 atoms, 81 k-points, 192-point k-mesh for the density and further k-points of its own for the field's response): 1.8 min on 16 vCPUs (AMD EPYC).", "pydefect, finite-size charge corrections, 29 runs: 1 to 4 s each on 4 vCPUs (AMD EPYC), summing to 71 s.", "Its runs, timed or not, include those on the perfect crystal, and the semilocal search for the defect's structures."]}}